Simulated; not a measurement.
{"formula": "Ca2Hf7O16", "space_group": "R-3", "property": "phonon spectrum", "method": {"name": "harmonic phonons by finite displacements in r²SCAN", "program": "The DFT code for the forces and phonopy 4.13 for the interpolation, with our own scripts for the force constants and sums", "known_error": "In our tests of r²SCAN on insulators without moments, the highest optical frequency at Γ, without any longitudinal shift, was typically 1.3% from the measured one (91 crystals) and the entropy at 298 K 1.2% (62), with nine in ten within about 6 and 4%, but one soft polar mode was 30% too low."}, "notes": ["The force constants are from frozen waves at 4 distinct wavevectors, on a superlattice that is at least 12 Å across.", "The LO–TO splitting is from Born charges and ε∞ found by perturbation theory with r²SCAN.", "The sums over the modes are given whether or not the crystal survives to each temperature, and leave out anharmonicity and thermal expansion.", "An instability between the calculated wavevectors could be missed, as could a weak one to a uniform strain.", "The Debye temperature is that of a Debye spectrum with the same mean frequency, and can lie far from the usual one, which rests on the sound waves.", "The dispersion's lines are in the reciprocal axes of the conventional cell, and run from Γ up to the wave that doubles the primitive cell. A point with * is interpolated, which is least sure for the lowest branches, and can make a real mode imaginary. At ζ = 0 the longitudinal modes have their shift for that direction.", "Wavevectors q are in the reciprocal axes of the conventional cell.", "The values leave out spin–orbit coupling.", "The remaining notes are on the crystal's structure and ground state.", "The gap in r²SCAN is typically 20 to 30% too narrow, by our tests."], "structure": {"cell": {"a": 6.327, "c": 26.355}, "sites": [["Ca", "6c", 0, 0, 0.3333], ["Hf", "3a", 0, 0, 0], ["Hf", "18f", 0.0016, 0.3725, 0.8859], ["O", "6c", 0, 0, 0.238], ["O", "6c", 0, 0, 0.4263], ["O", "18f", 0.0076, 0.2882, 0.9596], ["O", "18f", 0.0135, 0.2876, 0.1361]], "relaxed_in": "r²SCAN", "starting_structure": "a calculated one from the Materials Project"}, "values": {"has_imaginary_modes": false, "highest_frequency_cm-1": 800, "optical_frequencies_at_gamma_cm-1": [97, 97, 102, 102, 110, 119, 119, 130, 130, 131, 151, 160, 166, 166, 175, 177, 177, 192, 198, 198, 199, 203, 203, 228, 229, 244, 260, 260, 274, 283, 283, 295, 295, 298, 298, 316, 327, 327, 337, 381, 381, 383, 383, 388, 390, 395, 395, 411, 456, 457, 457, 474, 482, 495, 495, 498, 534, 582, 582, 594, 594, 600, 618, 618, 624, 624, 650, 735, 735, 748, 748, 799], "frequencies_at_zone_boundary_cm-1": {"q = (0, 0, 3/2)": [55, 55, 70, 70, 98, 107, 111, 111, 117, 117, 119, 127, 127, 130, 159, 170, 173, 173, 185, 185, 187, 187, 193, 201, 202, 202, 226, 245, 245, 250, 259, 269, 288, 288, 304, 304, 305, 305, 311, 334, 334, 359, 367, 367, 383, 383, 396, 396, 397, 436, 448, 456, 459, 459, 479, 493, 497, 497, 531, 584, 584, 587, 587, 587, 601, 616, 616, 628, 628, 735, 735, 745, 748, 748, 800], "q = (0, 1/2, 1)": [83, 87, 94, 96, 102, 104, 110, 116, 119, 120, 130, 132, 136, 144, 145, 156, 160, 163, 167, 182, 185, 198, 199, 211, 214, 215, 219, 223, 226, 249, 263, 266, 277, 294, 298, 311, 311, 319, 323, 324, 328, 341, 351, 372, 378, 382, 388, 400, 407, 428, 435, 443, 468, 473, 475, 495, 496, 527, 548, 552, 574, 586, 590, 594, 596, 620, 630, 631, 684, 713, 729, 730, 734, 740, 791], "q = (1/2, 0, 1/2)": [83, 89, 92, 93, 97, 100, 113, 114, 114, 124, 127, 134, 144, 145, 149, 151, 159, 166, 166, 181, 183, 196, 198, 202, 207, 216, 217, 231, 232, 247, 260, 266, 285, 288, 307, 311, 316, 317, 325, 326, 336, 341, 351, 363, 371, 378, 393, 399, 416, 417, 433, 452, 472, 478, 489, 489, 494, 512, 550, 558, 573, 582, 587, 593, 597, 622, 625, 632, 688, 710, 724, 730, 732, 743, 793]}, "dispersion_cm-1": {"(ζ, 0, 0)": {"ζ = 0": [0, 0, 0, 97, 97, 101, 102, 110, 119, 120, 130, 130, 131, 151, 160, 166, 167, 175, 177, 177, 193, 198, 198, 199, 203, 209, 228, 229, 244, 260, 268, 274, 283, 283, 295, 298, 298, 316, 320, 327, 337, 362, 381, 383, 383, 388, 390, 395, 395, 411, 439, 456, 457, 474, 482, 495, 495, 498, 534, 547, 582, 589, 594, 594, 600, 618, 624, 624, 650, 700, 735, 742, 748, 748, 799], "ζ = 3/4*": [61, 64, 83, 89, 103, 105, 109, 115, 120, 121, 126, 133, 136, 143, 153, 155, 162, 163, 175, 177, 185, 194, 198, 203, 204, 213, 224, 230, 243, 254, 258, 269, 274, 290, 296, 305, 309, 315, 324, 326, 338, 354, 364, 371, 378, 379, 390, 393, 408, 426, 446, 455, 461, 469, 475, 492, 498, 509, 536, 560, 583, 585, 587, 590, 598, 617, 622, 627, 667, 724, 731, 735, 741, 745, 795], "ζ = 3/2": [83, 87, 94, 96, 102, 104, 110, 116, 119, 120, 130, 132, 136, 144, 145, 156, 160, 163, 167, 182, 185, 198, 199, 211, 214, 215, 219, 223, 226, 249, 263, 266, 277, 294, 298, 311, 311, 319, 323, 324, 328, 341, 351, 372, 378, 382, 388, 400, 407, 428, 435, 443, 468, 473, 475, 495, 496, 527, 548, 552, 574, 586, 590, 594, 596, 620, 630, 631, 684, 713, 729, 730, 734, 740, 791]}, "(ζ, ζ, 0)": {"ζ = 0": [0, 0, 0, 97, 97, 101, 102, 110, 119, 120, 130, 130, 131, 151, 160, 166, 167, 175, 177, 177, 193, 198, 198, 199, 203, 209, 228, 229, 244, 260, 268, 274, 283, 283, 295, 298, 298, 316, 320, 327, 337, 362, 381, 383, 383, 388, 390, 395, 395, 411, 439, 456, 457, 474, 482, 495, 495, 498, 534, 547, 582, 589, 594, 594, 600, 618, 624, 624, 650, 700, 735, 742, 748, 748, 799], "ζ = 1/3*": [88, 89, 92, 100, 103, 104, 107, 108, 113, 118, 123, 135, 137, 140, 141, 163, 167, 173, 179, 183, 185, 187, 195, 207, 213, 219, 223, 225, 228, 257, 258, 260, 288, 295, 297, 303, 312, 317, 321, 326, 335, 341, 348, 365, 367, 384, 394, 407, 412, 414, 439, 444, 465, 483, 486, 491, 496, 520, 539, 566, 567, 582, 588, 600, 601, 608, 637, 638, 683, 715, 722, 727, 732, 738, 793], "ζ = 1/2": [83, 87, 94, 96, 102, 104, 110, 116, 119, 120, 130, 132, 136, 144, 145, 156, 160, 163, 167, 182, 185, 198, 199, 211, 214, 215, 219, 223, 226, 249, 263, 266, 277, 294, 298, 311, 311, 319, 323, 324, 328, 341, 351, 372, 378, 382, 388, 400, 407, 428, 435, 443, 468, 473, 475, 495, 496, 527, 548, 552, 574, 586, 590, 594, 596, 620, 630, 631, 684, 713, 729, 730, 734, 740, 791]}, "(0, 0, ζ)": {"ζ = 0": [0, 0, 0, 97, 97, 101, 101, 112, 119, 119, 130, 130, 131, 151, 161, 166, 166, 175, 177, 177, 198, 198, 198, 199, 203, 203, 228, 242, 251, 260, 260, 274, 283, 283, 295, 295, 298, 298, 316, 327, 327, 378, 381, 381, 383, 383, 388, 395, 395, 411, 449, 457, 457, 470, 474, 495, 495, 498, 532, 582, 582, 585, 594, 594, 600, 618, 618, 624, 624, 735, 735, 746, 748, 748, 799], "ζ = 3/4*": [33, 33, 58, 85, 85, 108, 108, 111, 119, 119, 126, 127, 127, 149, 156, 171, 171, 171, 179, 179, 195, 195, 195, 201, 202, 202, 227, 247, 251, 251, 254, 272, 286, 286, 298, 298, 303, 303, 315, 330, 330, 365, 373, 373, 384, 384, 396, 396, 397, 420, 451, 458, 458, 462, 477, 495, 496, 496, 532, 582, 582, 586, 591, 591, 600, 617, 617, 626, 626, 735, 735, 745, 748, 748, 800], "ζ = 3/2": [55, 55, 70, 70, 98, 107, 111, 111, 117, 117, 119, 127, 127, 130, 159, 170, 173, 173, 185, 185, 187, 187, 193, 201, 202, 202, 226, 245, 245, 250, 259, 269, 288, 288, 304, 304, 305, 305, 311, 334, 334, 359, 367, 367, 383, 383, 396, 396, 397, 436, 448, 456, 459, 459, 479, 493, 497, 497, 531, 584, 584, 587, 587, 587, 601, 616, 616, 628, 628, 735, 735, 745, 748, 748, 800]}}, "density_of_states": {"bin_width_cm-1": 50, "percent_of_modes": [0, 5, 14, 11, 8, 8, 9, 8, 5, 7, 3, 7, 5, 1, 7, 1, 0]}, "mean_frequency_cm-1": 350, "mean_frequency_by_element_cm-1": {"Ca": 192, "Hf": 164, "O": 451}, "debye_temperature_of_the_mean_frequency_K": 672, "widest_gap_cm-1": 43, "branch_groups": [{"branches": 74, "range_cm-1": [0, 748], "kinetic_energy_percent": {"O": 64, "Hf": 28}}, {"branches": 1, "range_cm-1": [791, 800], "kinetic_energy_percent": {"O": 98}}], "zero_point_energy_meV_per_atom": 65.1, "vibrational_free_energy_meV_per_atom": {"50 K": 65, "100 K": 63, "200 K": 54, "298 K": 37, "600 K": -51, "1000 K": -223}, "vibrational_entropy_J_per_K_mol_atoms": {"50 K": 1.2, "100 K": 4.9, "200 K": 13.0, "298 K": 19.9, "600 K": 35.0, "1000 K": 47.1}, "isochoric_heat_capacity_J_per_K_mol_atoms": {"50 K": 3.0, "100 K": 8.2, "200 K": 15.4, "298 K": 19.2, "600 K": 23.2, "1000 K": 24.3}, "isochoric_specific_heat_at_298_K_J_per_g_K": 0.303, "mean_on_site_force_constant_N_per_m": {"Ca": 97, "Hf": 379, "O": 220}, "rms_displacement_along_one_axis_at_298_K_Å": {"Ca": 0.083, "Hf": 0.054, "O": 0.074}, "rms_displacement_along_one_axis_at_0_K_Å": {"Ca": 0.049, "Hf": 0.027, "O": 0.054}, "rms_displacement_by_axis_at_298_K_Å": {"Ca": {"c": 0.078, "perpendicular to c": 0.085}, "Hf": {"c": 0.054, "perpendicular to c": 0.055}, "O": {"c": 0.074, "perpendicular to c": 0.074}}}, "ground_state": {"method": "r²SCAN", "program": "dft", "energy_above_hull_meV_per_atom": 3, "magnetic_order": "none"}, "notes_on_the_results": {"notes": ["The optical frequencies at Γ are without the shift of the longitudinal modes, which takes none above the highest.", "The zone's boundary is listed only where a wave doubles the cell. The softest mode there has 87% of its kinetic energy on Hf and 13% on O, and moves the atoms mostly perpendicular to c."]}, "run_times": {"this_property": ["r²SCAN single point, 27 runs (25 atoms, 32 k-points): 20 to 43 s each on 4 vCPUs (AMD EPYC), summing to 17 min.", "r²SCAN single point, 91 runs (50 atoms, 16 k-points): 23 to 57 s each on 16 vCPUs (AMD EPYC), summing to 43 min.", "r²SCAN DFPT permittivity and Born charges with their ground state (25 atoms, 32 k-points, further k-points of its own for the field's response): 31 s on 16 vCPUs (Intel Xeon).", "phonopy, phonon spectrum and thermal properties from given force constants (25 atoms): 17 s on 4 vCPUs (AMD EPYC).", "phonopy, phonon density of states from given force constants (25 atoms): 9 s on 4 vCPUs (AMD EPYC).", "phonopy, phonon dispersion from given force constants (25 atoms): 3 s on 4 vCPUs (AMD EPYC).", "Together these used 13 vCPU-hours."]}}